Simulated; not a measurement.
{"material": "amorphous SiO₂/largely crystalline HfO₂ with an oxide layer of 75% Pr and 25% Ba", "family": "dipole layers between amorphous silica and largely crystalline hafnia", "design": {"dopant": "Ba", "codopant": "Pr", "share": 75}, "added_cations_1e14_per_cm2": {"Ba": 1.81, "Pr": 5.44}, "method": "Learned potentials made this structure. NEP89 quenched the two films, and PET-MAD relaxed them, and then, with every mass set to 25 u, melted the middle of the stack at 5000 K, held it at 3200 K for 4.5 ps, cooled it to 1400 K in 9 ps and then to 100 K, and relaxed it. r²SCAN in our DFT code at 500 eV (PAW, Γ point, dipole correction) then relaxed it for up to 12 steps, towards 0.12 eV/Å. Atoms tagged 0 stayed where the potentials put them, and those tagged 2 moved as one body. The undoped stacks' and crystalline oxides' values were calculated beforehand in our DFT code, with the same PAW files. A threshold shift is the vacuum step of a blank, which is the same stack with a layer of HfO₂, less this stack's. The learned potential is poor for open 4f shells, so it melted La in place of Pr, and only the DFT relaxation tells the two apart. There Pr is trivalent, with its 4f electrons held in the core, so their levels are left out of the gap.", "check_against_measurements": "This method missed its check: for six elements, differences between mean shifts were 0.32 V off, where 0.25 was allowed and predicting no change gives 0.44. That supports a large change's direction, and not its size. The other quantities are unchecked. No measured shift was compared for Ba. No measured shift was compared for Pr.", "limits": "There is no silicon channel, gate metal or fixed charge, and the layer was put at the interface by hand. The potentials have no explicit long-range electrostatics. PET-MAD's energies favour large dipoles more than r²SCAN's do, so it probably exaggerates differences between layers. The slab's free faces can set its gap. The melt's height is fixed by an assumed volume for each oxide, which the added thickness mostly repeats.", "note": "This is one small glass. Its step scatters from glass to glass by 0.6 to 1.2 V, depending on the layer, so only the mean of many is a prediction. A state's shares are as our DFT code divides it among the atoms, and another division would give other shares.", "caution": "Some of these results are doubtful; see the notes after them.", "zero_of_the_shifts": "The blank only adds HfO₂ to HfO₂, which should shift nothing, yet its vacuum step lies 0.26 ± 0.05 V from that of the stack with no layer, for an unknown cause. So the zero of these shifts is unsure by about that much, and those from the blank were mostly more negative than the measured ones.", "threshold_shift_of_all_cells_V": {"mean": -0.905, "standard_error": 0.081, "cells": 128, "mean_from_the_stack_with_no_layer": -0.641}, "r2SCAN": {"vacuum_step_hafnia_less_silica_eV": 1.107, "slab_gap_eV": 3.004, "highest_filled_state_shares": {"O": 0.95, "Si": 0.0, "Hf": 0.05, "Pr": 0.0, "Ba": 0.0}, "lowest_empty_state_shares": {"O": 0.65, "Si": 0.3, "Hf": 0.0, "Pr": 0.05, "Ba": 0.0}, "threshold_shift_V": -2.656, "largest_force_left_eV_per_angstrom": 0.409, "dopants": {"Ba": {"effective_coordination_number": 6.14, "oxygen_bond_angstrom": 2.728, "share_of_its_oxygens_on_Si": 0.57, "share_of_its_oxygens_on_Hf": 0.5}, "Pr": {"effective_coordination_number": 5.09, "oxygen_bond_angstrom": 2.402, "share_of_its_oxygens_on_Si": 0.46, "share_of_its_oxygens_on_Hf": 0.71}}, "Si_O_Si_bridges": 41, "oxygens_on_one_Si": 15, "O_O_bonds": 0}, "structure_from_the_learned_potentials": {"cell_angstrom": [10.5, 10.5, 30.0], "elements": "O O Si O O O O O O O Si O O O Si Si O O Si Si O O Si Si O O Si O Si Si O Si Si Si Si Si O Si Si O Si O Si O O O O O Si O O O O O O Si O O O O O O O Si O O Si O O O O O Hf O O Hf O O O O O Hf Hf Hf O Hf O O O O Hf O O O Hf O O Hf Hf O O O O O O O Hf O O O Hf Hf Hf O O O O O O O O Hf O O O Hf Hf Hf O Hf O Hf O O Hf O O O O Hf Hf Hf O O Pr Pr Ba Ba Pr O O O Pr O O O O O Pr O Pr O O", "tags": "0101110100101101000010010111110001110000000001010000111101111101111110002112122122111122222122111122112112122111211221212211211212222112112212211111111111111111111", "positions_angstrom": [[8.918, 8.432, 8.612], [3.721, 0.838, 12.405], [9.775, 1.052, 7.379], [8.173, 10.205, 10.352], [10.276, 8.369, 10.621], [4.605, 8.839, 12.653], [4.837, 8.443, 8.21], [0.682, 5.092, 12.019], [6.283, 1.078, 8.826], [0.777, 1.049, 6.791], [5.691, 10.133, 19.108], [5.702, 6.305, 5.782], [0.62, 0.181, 11.339], [4.706, 6.79, 10.155], [7.134, 6.383, 6.654], [0.316, 9.137, 11.964], [3.78, 4.45, 5.527], [2.109, 9.531, 5.666], [1.842, 8.138, 6.508], [5.511, 2.351, 8.181], [10.182, 3.547, 13.833], [2.535, 3.349, 7.481], [4.111, 5.93, 6.178], [7.802, 3.861, 10.604], [6.579, 3.515, 7.958], [1.661, 8.349, 12.372], [0.529, 1.303, 10.176], [5.054, 3.288, 12.507], [0.238, 3.127, 15.368], [8.7, 8.628, 10.188], [4.159, 5.885, 7.802], [8.142, 3.76, 7.68], [2.794, 3.078, 9.05], [1.354, 3.732, 11.417], [3.746, 2.362, 12.941], [9.77, 4.863, 12.946], [8.94, 2.442, 7.079], [2.239, 0.499, 6.365], [9.228, 8.556, 7.022], [8.087, 7.658, 6.252], [5.133, 6.892, 8.645], [8.111, 5.044, 6.655], [3.501, 2.99, 6.216], [4.367, 2.756, 9.249], [4.866, 2.257, 6.706], [0.174, 2.692, 10.994], [2.849, 6.98, 5.859], [6.349, 4.621, 10.74], [3.508, 9.333, 8.54], [3.264, 0.193, 7.646], [6.653, 6.576, 8.196], [2.259, 8.384, 8.077], [7.745, 7.751, 11.114], [3.99, 2.512, 14.539], [5.831, 0.205, 11.217], [4.402, 10.035, 11.628], [0.204, 7.961, 6.564], [2.184, 4.234, 10.052], [7.572, 2.226, 10.811], [3.791, 5.497, 12.087], [6.008, 8.726, 19.875], [9.592, 9.209, 12.993], [8.663, 4.085, 9.191], [6.983, 0.786, 10.266], [3.544, 9.603, 10.185], [9.343, 6.121, 13.821], [5.293, 4.894, 11.982], [1.967, 1.734, 9.52], [2.363, 3.022, 12.433], [9.102, 10.183, 6.77], [2.8, 1.732, 5.434], [9.939, 0.973, 8.999], [10.358, 8.0, 24.14], [4.091, 10.404, 19.402], [3.65, 7.365, 18.77], [6.857, 2.753, 24.142], [8.926, 7.903, 20.533], [1.61, 4.046, 24.514], [3.358, 1.277, 22.752], [1.045, 7.894, 20.284], [10.356, 9.252, 22.556], [3.358, 2.751, 24.14], [5.924, 6.503, 16.942], [8.525, 1.211, 19.187], [6.037, 9.855, 17.519], [5.696, 3.962, 14.722], [8.608, 1.607, 24.566], [3.358, 6.528, 22.754], [6.859, 6.527, 22.754], [8.606, 9.296, 24.514], [8.608, 5.415, 23.041], [4.943, 3.44, 19.891], [10.359, 6.53, 22.75], [1.607, 1.605, 24.564], [1.269, 10.41, 16.44], [6.087, 5.484, 13.298], [8.97, 9.746, 18.613], [10.28, 6.267, 20.324], [3.358, 8.001, 24.141], [5.107, 1.605, 24.566], [0.026, 1.403, 19.188], [8.66, 4.381, 11.867], [10.357, 1.279, 22.753], [10.077, 9.295, 16.089], [6.623, 5.998, 18.865], [5.108, 6.855, 24.566], [8.204, 9.548, 16.719], [6.857, 9.251, 22.557], [10.357, 4.002, 22.56], [5.466, 2.873, 16.647], [7.017, 7.237, 20.583], [3.312, 3.287, 16.592], [6.859, 8.0, 24.141], [8.808, 0.286, 20.979], [7.064, 5.05, 16.078], [5.104, 4.046, 24.514], [8.604, 4.047, 24.516], [8.156, 1.144, 17.049], [6.858, 1.278, 22.754], [7.268, 9.786, 14.839], [8.61, 6.855, 24.566], [5.108, 0.165, 23.041], [4.423, 5.15, 15.964], [1.413, 5.29, 20.933], [3.357, 4.001, 22.556], [10.266, 9.574, 20.285], [6.635, 4.171, 20.252], [1.606, 0.166, 23.039], [7.821, 3.206, 18.843], [5.107, 5.416, 23.042], [5.107, 9.295, 24.514], [8.606, 0.166, 23.041], [6.857, 4.0, 22.558], [2.699, 1.418, 17.014], [2.751, 8.843, 19.657], [1.606, 9.296, 24.512], [8.396, 5.436, 20.901], [10.271, 5.961, 18.424], [3.358, 9.25, 22.557], [10.358, 2.751, 24.142], [7.52, 2.99, 16.79], [1.607, 5.416, 23.042], [1.606, 6.855, 24.566], [5.475, 5.783, 21.01], [3.425, 5.299, 19.884], [9.48, 6.076, 16.45], [3.146, 7.136, 14.421], [8.828, 1.108, 13.5], [2.246, 1.707, 19.47], [2.657, 3.79, 18.322], [0.381, 1.519, 15.348], [7.708, 7.551, 16.704], [4.921, 10.181, 15.539], [2.67, 9.513, 15.459], [9.511, 3.649, 16.322], [1.598, 10.42, 20.898], [5.21, 7.836, 15.65], [1.592, 3.966, 15.634], [7.507, 7.831, 13.36], [6.546, 0.864, 19.632], [2.552, 6.916, 10.777], [7.225, 2.753, 14.712], [1.563, 9.712, 18.333]]}, "structure_after_r2SCAN": {"cell_angstrom": [10.5, 10.5, 30.0], "elements": "O O Si O O O O O O O Si O O O Si Si O O Si Si O O Si Si O O Si O Si Si O Si Si Si Si Si O Si Si O Si O Si O O O O O Si O O O O O O Si O O O O O O O Si O O Si O O O O O Hf O O Hf O O O O O Hf Hf Hf O Hf O O O O Hf O O O Hf O O Hf Hf O O O O O O O Hf O O O Hf Hf Hf O O O O O O O O Hf O O O Hf Hf Hf O Hf O Hf O O Hf O O O O Hf Hf Hf O O Pr Pr Ba Ba Pr O O O Pr O O O O O Pr O Pr O O", "tags": "0101110100101101000010010111110001110000000001010000111101111101111110002112122122111122222122111122112112122111211221212211211212222112112212211111111111111111111", "positions_angstrom": [[8.918, 8.432, 8.612], [3.659, 1.165, 11.995], [9.775, 1.052, 7.379], [8.185, 10.279, 10.314], [10.249, 8.425, 10.587], [4.485, 9.2, 12.73], [4.837, 8.443, 8.21], [0.532, 5.31, 11.714], [6.283, 1.078, 8.826], [0.777, 1.049, 6.791], [5.978, 10.235, 18.635], [5.702, 6.305, 5.782], [0.578, 0.263, 11.334], [4.769, 6.64, 10.201], [7.134, 6.383, 6.654], [0.212, 9.23, 11.945], [3.78, 4.45, 5.527], [2.109, 9.531, 5.666], [1.842, 8.138, 6.508], [5.511, 2.351, 8.181], [10.259, 3.758, 13.53], [2.535, 3.349, 7.481], [4.111, 5.93, 6.178], [7.7, 3.968, 10.549], [6.579, 3.515, 7.958], [1.55, 8.433, 12.358], [0.51, 1.37, 10.165], [4.823, 3.728, 12.119], [0.302, 3.383, 15.071], [8.649, 8.677, 10.182], [4.159, 5.885, 7.802], [8.142, 3.76, 7.68], [2.794, 3.078, 9.05], [1.231, 3.88, 11.309], [3.698, 2.66, 12.628], [9.687, 5.082, 12.774], [8.94, 2.442, 7.079], [2.239, 0.499, 6.365], [9.228, 8.556, 7.022], [8.087, 7.658, 6.252], [5.133, 6.892, 8.645], [8.111, 5.044, 6.655], [3.501, 2.99, 6.216], [4.367, 2.756, 9.249], [4.866, 2.257, 6.706], [0.103, 2.787, 10.877], [2.849, 6.98, 5.859], [6.299, 4.752, 10.487], [3.508, 9.333, 8.54], [3.264, 0.193, 7.646], [6.653, 6.576, 8.196], [2.259, 8.384, 8.077], [7.625, 7.811, 11.0], [4.105, 2.641, 14.189], [5.844, 0.226, 11.177], [4.347, 10.242, 11.56], [0.204, 7.961, 6.564], [2.153, 4.286, 9.961], [7.513, 2.316, 10.795], [3.515, 5.845, 12.057], [6.303, 8.814, 19.366], [9.423, 9.313, 12.854], [8.663, 4.085, 9.191], [6.993, 0.853, 10.27], [3.529, 9.61, 10.159], [9.334, 6.301, 13.724], [5.078, 5.405, 11.529], [1.959, 1.745, 9.505], [2.208, 3.231, 12.381], [9.102, 10.183, 6.77], [2.8, 1.732, 5.434], [9.939, 0.973, 8.999], [10.816, 8.073, 23.536], [4.384, 10.498, 18.958], [4.2, 7.344, 18.069], [7.316, 2.826, 23.538], [9.398, 7.978, 19.937], [2.069, 4.119, 23.91], [3.816, 1.35, 22.149], [1.567, 7.905, 19.877], [10.815, 9.325, 21.952], [3.816, 2.824, 23.536], [5.748, 6.804, 16.582], [8.849, 1.257, 18.576], [6.122, 10.019, 17.03], [5.713, 4.287, 14.277], [9.066, 1.68, 23.963], [3.816, 6.601, 22.151], [7.317, 6.6, 22.15], [9.065, 9.369, 23.91], [9.067, 5.488, 22.438], [5.394, 3.535, 19.371], [10.817, 6.603, 22.147], [2.065, 1.678, 23.961], [1.179, 10.654, 16.188], [5.953, 5.865, 12.875], [9.014, 9.78, 18.059], [10.747, 6.315, 19.758], [3.816, 8.074, 23.538], [5.566, 1.678, 23.962], [0.42, 1.151, 18.18], [8.527, 4.557, 11.793], [10.816, 1.352, 22.15], [10.063, 9.618, 15.593], [7.227, 6.256, 18.245], [5.567, 6.928, 23.962], [8.156, 9.755, 16.18], [7.315, 9.324, 21.954], [10.815, 4.075, 21.956], [5.502, 3.036, 16.261], [7.474, 7.369, 19.986], [3.41, 3.438, 16.18], [7.318, 8.073, 23.537], [9.37, 0.448, 20.34], [6.957, 5.232, 15.706], [5.562, 4.119, 23.911], [9.063, 4.12, 23.912], [8.25, 1.327, 16.484], [7.316, 1.351, 22.15], [7.124, 10.11, 14.398], [9.069, 6.928, 23.963], [5.566, 0.238, 22.437], [4.399, 5.332, 15.638], [1.85, 5.3, 20.352], [3.816, 4.074, 21.952], [10.681, 9.593, 19.611], [7.097, 4.267, 19.757], [2.065, 0.239, 22.435], [8.17, 3.273, 18.342], [5.566, 5.489, 22.438], [5.566, 9.368, 23.911], [9.065, 0.24, 22.437], [7.316, 4.073, 21.954], [2.97, 1.491, 16.61], [3.144, 8.827, 19.104], [2.064, 9.369, 23.908], [8.857, 5.515, 20.307], [10.766, 6.257, 17.853], [3.816, 9.323, 21.953], [10.816, 2.824, 23.538], [7.492, 3.151, 16.345], [2.065, 5.489, 22.438], [2.065, 6.928, 23.962], [5.946, 5.899, 20.382], [3.873, 5.307, 19.422], [9.198, 6.208, 16.268], [2.751, 7.25, 14.495], [8.877, 1.294, 13.331], [2.658, 1.725, 18.95], [2.9, 3.841, 17.986], [0.483, 1.784, 15.056], [7.57, 7.812, 15.938], [4.722, 10.422, 15.13], [2.528, 9.733, 15.12], [9.519, 3.875, 15.954], [1.979, 10.459, 20.294], [5.066, 8.028, 15.238], [1.671, 4.189, 15.327], [7.25, 8.033, 13.303], [6.904, 0.929, 19.138], [2.273, 7.055, 10.735], [7.22, 3.053, 14.262], [1.814, 9.505, 17.85]]}, "notes_on_the_results": {"known_limit": "Where our DFT code holds a lanthanide's 4f shell in the core, it uses pslibrary's PAW files with an added f projector. That projector was set by agreement with VASP, so a repeat in VASP isn't wholly independent. "}, "run_times": ["melt and quench of 2 cells with the learned potential PET-MAD, 64 runs (163 atoms): 4,009 to 5,451 s each on 4 vCPUs (AMD EPYC).", "r²SCAN relaxation in our DFT code, 128 runs (163 atoms): 138 to 1,197 s each on 16 vCPUs (AMD EPYC, Intel Xeon).", "HSE06 single point in our DFT code, 4 runs (163 atoms): 580 to 788 s each on 16 vCPUs (AMD EPYC)."]}